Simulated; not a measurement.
{"formula": "GdP", "space_group": "Fm-3m", "property": "relaxed structure and formation energy", "method": {"name": "r²SCAN", "program": "dft", "known_error": "On compounds other than oxides and halides in our tests, it missed measured formation enthalpies by 0.06 eV per atom and volumes by 1.6% on average. Its competing phases and elements may have used any of our builds. Put on one zero, their energies agreed within 0.13 meV per atom in nine of ten, but about one magnetic run in fifty ended in another state."}, "notes": ["A learned potential took the relaxation's first steps, and DFT finished it. No distortion of lower symmetry was looked for, except any that an order of spins or orbitals brings, so the crystal may be unstable against one.", "The hull is built from a list of measured and predicted phases of these elements, in the same method. Most of those were relaxed by a learned potential and then loosely by DFT, which in a few left the potential's cell as it was.", "The states at the Fermi level are averaged over about 0.1 eV.", "Our list of phases has no other structure of this formula, so none was compared.", "r²SCAN can choose the wrong magnetic order in a metal."], "caution": "Some of these results are doubtful; see the notes after them.", "structure": {"cell": {"a": 5.744}, "sites": [["Gd", "4a", 0, 0, 0], ["P", "4b", 0.5, 0.5, 0.5]], "relaxed_in": "r²SCAN", "before_relaxation": {"source": "a calculated one from the Materials Project", "space_group": "Fm-3m", "cell": {"a": 5.74}, "sites": [["Gd", "4a", 0, 0, 0], ["P", "4b", 0.5, 0.5, 0.5]]}}, "values": {"formation_energy_eV_per_atom": -1.791, "energy_above_hull_meV_per_atom": 0, "cohesive_energy_eV_per_atom": 5.49, "band_gap_eV": 0.0, "states_at_fermi_level_per_eV_per_atom": 0.08, "unenhanced_sommerfeld_coefficient_mJ_per_K2_per_mol_of_atoms": 0.18, "density_g_per_cm3": 6.6, "volume_Å3_per_atom": 23.69, "magnetic_order": "antiferromagnetic", "kind_of_order_is_decided_in_this_method": false, "net_moment_μB_per_formula_unit": 0.0, "dimensions_of_bonding": 3, "is_polar": false, "nearest_neighbours_Å": {"Gd–P": 2.87}, "neighbours": {"Gd": "6 P at 2.87 Å [GdP₆ octahedron]", "P": "6 Gd at 2.87 Å"}, "lowest_mixture_of_other_formulas": [{"formula": "Gd4P3", "space_group": "I-43d", "share_of_atoms": 0.7, "formation_energy_eV_per_atom": -1.514, "structure_is_by_analogy": true}, {"formula": "GdP2", "space_group": "P2_1/c", "share_of_atoms": 0.3, "formation_energy_eV_per_atom": -1.185, "structure_is_by_analogy": true}], "energy_above_that_mixture_meV_per_atom": -376}, "measured": ["The measured magnetic order is antiferromagnetic, type II, with spins alternating along [111], at low temperature (quoted by Larson and Lambrecht, arXiv:cond-mat/0604374, 2006).", "The measured Néel temperature is 15.9 K (quoted by Natali et al., arXiv:1208.2410, 2012).", "The measured Weiss temperature is 4 K (quoted by Natali et al., arXiv:1208.2410, 2012).", "A real order can be non-collinear, or repeat over a longer distance than any of the few arrangements that are calculated.", "Measured: density 6.668 g/cm³ (X-ray)."], "notes_on_the_results": {"notes": ["Through its 6 P, Gd shares edges with 12 Gd, and corners with 6 Gd (Gd–P–Gd 180°).", "The formation energy is relative to ferromagnetic hcp Gd and black P (measured enthalpies usually start from red P or else from white P, which lies higher).", "The relaxed crystal is itself among the listed phases, one from the Materials Project, and the Materials Project or the COD lists a sample in its space group.", "The magnetic order is undecided, since the lowest states are too close to rank with confidence.", "It has no gap, as the valence and conduction bands overlap, by at least 0.42 eV."]}, "run_times": {"relaxation_and_ground_state": ["r²SCAN single point, 6 runs (spin-polarised): from 5 s (2 atoms, 6×6×6 k-mesh) to 13 s (4 atoms, 864 k-points, light settings) on 4 vCPUs, summing to 53 s.", "r²SCAN relaxation, 2 runs (2 atoms, spin-polarised): 9 s (2,000 k-points, 4 steps) and 10 s (16×16×16 k-mesh, 2 steps) on 4 vCPUs (AMD EPYC).", "r²SCAN relaxation (4 atoms, 2,048 k-points, spin-polarised, 4 steps): 10 s on 16 vCPUs (AMD EPYC).", "r²SCAN single point with band energies, 2 runs (4 atoms, 2,048 k-points, spin-polarised): 12 s (bands at 213 k-points) and 15 s (bands at 836 k-points) on 16 vCPUs (AMD EPYC).", "r²SCAN single point with band energies (4 atoms, 2,048 k-points, bands at 8 k-points, spin-polarised): 25 s on 4 vCPUs (Intel Xeon).", "Together these used 16 vCPU-minutes."]}}